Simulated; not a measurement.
{"formula": "Ba3GeS5", "space_group": "Pnma", "property": "relaxed structure and ground state", "method": {"name": "r²SCAN-L", "program": "VASP 6.6.1", "in_general": "The crystal is relaxed with density functional theory in VASP, a plane-wave PAW code, using r²SCAN-L, a meta-GGA functional that takes the density's Laplacian in place of the orbitals' kinetic energy, with spin. DFT starts from a learned potential's guess (PET-MAD or PET-OMat) where that lies near the starting structure, and from the starting structure too where the guess goes far. A few collinear magnetic orders are tried wherever a moment survives, and the relaxation keeps the starting symmetry unless such an order lowers it. All this is at 0 K, for perfectly ordered crystals, without zero-point energy, spin–orbit coupling, a Hubbard U or long-range dispersion forces. VASP gives the energies, forces and stresses, and our own optimiser moves the atoms and the cell, with the stress corrected for the finite cutoff. With moments it converges badly in VASP at these settings. In our tests on 16 small magnets a tenth of its runs failed, and only four crystals had a result after four or more hours on 16 CPUs. Four elements that it doesn't take here converged in it to energies that seem too low by over 0.1 eV per atom, and a compound could do the same.", "caveats": ["In our tests this functional took one or more elements, which it isn't run on, to energies that seem too low by over 0.1 eV per atom. A compound could do the same."]}, "structure": {"cell": {"a": 12.08, "b": 9.572, "c": 8.639}, "sites": [["Ba", "4c", 0.0187, 0.25, 0.1139], ["Ba", "8d", 0.1828, 0.0185, 0.576], ["Ge", "4c", 0.4001, 0.25, 0.8049], ["S", "4c", 0.219, 0.25, 0.8493], ["S", "4c", 0.2658, 0.25, 0.318], ["S", "4c", 0.4985, 0.25, 0.0184], ["S", "8d", 0.0566, 0.5598, 0.1786]], "relaxed_in": "r²SCAN-L", "starting_structure": "a measured one from the Crystallography Open Database", "before_relaxation": {"space_group": "Pnma", "cell": {"a": 12.053, "b": 9.55, "c": 8.598}, "sites": [["Ba", "4c", 0.0215, 0.25, 0.1114], ["Ba", "8d", 0.1808, 0.0182, 0.5771], ["Ge", "4c", 0.4008, 0.25, 0.805], ["S", "4c", 0.2196, 0.25, 0.851], ["S", "4c", 0.2664, 0.25, 0.3186], ["S", "4c", 0.4972, 0.25, 0.0214], ["S", "8d", 0.0571, 0.5592, 0.1806]]}}, "values": {"volume_Å3_per_atom": 27.75, "density_g_per_cm3": 4.29, "formation_energy_eV_per_atom": -1.812, "band_gap_eV": 2.31, "least_direct_gap_eV": 2.39, "magnetic_order": "none"}, "measured": ["Measured at an unlisted temperature: a = 12.053 Å, b = 9.550 Å and c = 8.598 Å (Pan et al., Journal of Solid State Chemistry, 2014; COD 1562237). The relaxed volume is 0.9% larger. In the measured cell, the relaxed fractional coordinates put every atom within 0.04 Å of its measured place."], "notes_on_the_results": {"notes": ["Relaxed Ba₃GeS₅: space group Pnma, 36 atoms in the primitive cell, 27.75 Å³ per atom, 4.29 g/cm³", "Neighbours: Ba1 has 8 S at 3.05 to 3.47 Å [BaS₈ triangular dodecahedron]. Ba2 has 9 S at 3.25 to 3.83 Å and 1 Ge at 3.62 Å. Ge has 4 S (3 at 2.19 and 1 at 2.22 Å) [GeS₄ tetrahedron]. S1 and S3 have 1 Ge at 2.19 to 2.22 Å and 5 Ba at 3.19 to 3.44 Å. S2 has 6 Ba at 3.11 to 3.47 Å. S4 has 1 Ge at 2.19 Å and 5 Ba at 3.05 to 3.83 Å.", "Formation energy: −1.812 eV per atom, from bcc Ba (space group Im-3m), Ge (space group Fd-3m) and orthorhombic S₈ (space group Fddd).", "Magnetism: no moments survive from a start with parallel spins.", "Band gap (r²SCAN-L): 2.31 eV, indirect, from Γ to a point near k = (0, 0, 0.43). The least direct gap is 2.39 eV, at a point near k = (0, 0, 0.33). Here k is in the reciprocal axes of the conventional cell."]}, "run_times": {"this_calculation": ["The learned potential PET-MAD, first guess at the structure, which DFT may not use (36 atoms): 13 s on 4 vCPUs (AMD EPYC).", "VASP, r²SCAN-L single point, 2 runs (36 atoms): 12 min (8 k-points, spin-polarised, light settings) and 15 min (24 k-points) on 16 vCPUs.", "The learned potential PET-OMat, finite-difference Hessian to precondition DFT's relaxation (36 atoms): 16 s on 4 vCPUs (AMD EPYC).", "VASP, r²SCAN-L relaxation (36 atoms, 8 k-points, 3 steps): 18 min on 16 vCPUs (AMD EPYC).", "VASP, r²SCAN-L single point with band energies (36 atoms, 12 k-points, bands at 77 k-points): 42 min on 16 vCPUs (AMD EPYC).", "Together these used 23 vCPU-hours."]}}